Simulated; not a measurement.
{"formula": "BiTa(P2O7)2", "space_group": "P2_1/c", "property": "spin–orbit splittings at the band edges", "method": {"name": "r²SCAN with spin–orbit coupling", "program": "dft", "known_error": "In our tests on 11 semiconductors with no atom heavier than tellurium, r²SCAN's split-off energies were typically 5% under the measured ones (in Carrier and Wei, arXiv:cond-mat/0403409), while its gaps are usually too narrow, and its spin splittings have had only one test against measurement (Sakano et al., arXiv:1205.3005)."}, "notes": ["The bands, and so the gap, were made self-consistent with spin–orbit coupling, with no atom moved.", "The crystal has an inversion, which with time reversal keeps every level twofold, so no band's spins are split.", "Coordinates of k are in the reciprocal axes of the conventional cell."], "values": {"r²SCAN_gap_without_the_coupling_eV": 3.59, "r²SCAN_gap_with_the_coupling_eV": 3.51, "valence_top_at": "zone-boundary point k = (0, 0.5, 0.5)", "conduction_bottom_at": "zone-boundary point k = (0.5, 0, 0)", "valence_spin_splitting_meV": 0, "valence_spin_splitting_coefficient_α_eV_Å": 0, "conduction_spin_splitting_meV": 0, "conduction_spin_splitting_coefficient_α_eV_Å": 0}, "structure": {"cell": {"a": 8.607, "b": 8.44, "c": 8.457, "beta": 91.13}, "sites": [["Bi", "2a", 0, 0, 0], ["Ta", "2d", 0.5, 0, 0.5], ["P", "4e", 0.1285, 0.0876, 0.6009], ["P", "4e", 0.4117, 0.6162, 0.6134], ["O", "2b", 0.5, 0, 0], ["O", "2c", 0, 0, 0.5], ["O", "4e", 0.1041, 0.2374, 0.0873], ["O", "4e", 0.1312, 0.0211, 0.7652], ["O", "4e", 0.2407, 0.605, 0.5915], ["O", "4e", 0.2797, 0.0373, 0.5165], ["O", "4e", 0.4689, 0.5714, 0.7801], ["O", "4e", 0.4759, 0.7195, 0.0752]], "relaxed_in": "r²SCAN", "starting_structure": "a calculated one from the Materials Project"}, "ground_state": {"method": "r²SCAN", "program": "dft", "energy_above_hull_meV_per_atom": 23, "magnetic_order": "none"}, "notes_on_the_results": {"notes": ["Without the coupling, neither edge is a threefold level that lies clear of the other bands, so no split-off energy is given.", "The remaining notes are on the crystal's structure and ground state.", "Without spin–orbit coupling, a wide gap in r²SCAN of an oxide of Bi is typically within about 10% of the measured edge of absorption."]}, "run_times": {"this_property": ["r²SCAN+SOC single point with band energies (40 atoms, 3×3×3 k-mesh, with a search for the band edges over many further k-points): 44 s on 16 vCPUs (AMD EPYC)."]}}